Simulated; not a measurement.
{"molecule": "Mn(OAc)", "what": "The cross section and rate for the ionisation of (acetato)manganese by electrons, with its polarisability, in the gas", "formula": "C2H3MnO2", "ligands": {"OAc": "acetato"}, "about": "Each species is calculated as one molecule in vacuum, in its lowest form found. Molecules are chosen to fill series, and some have never been made.", "series": ["The ions of M(OAc), in the gas", "The ions of MnX, in the gas"], "method": {"structure": "The lowest form found of the neutral, a septet, from starts that the learned potential OrbMol-v2 proposed. It was relaxed in ωB97X-D3(BJ), in PySCF.", "cross_section": "The binary-encounter-Bethe (BEB) model of Kim and Rudd (Phys. Rev. A 50, 3954), a formula with no fitted constant, on the binding and kinetic energies of Hartree–Fock orbitals from PySCF 2.15.1. Those are in def2-TZVP. The level with the largest share (99%) of the orbital that ωB97X-D3(BJ)'s ion lacks is moved to ωB97M-V's vertical ionisation energy, as is any that lies above that, and the others keep Hartree–Fock's energies, which are often too deep. The rates depend strongly on those levels, so they're rougher than the peak. It's the total over all the ions that a collision gives, but leaves out excitation followed by autoionisation. Orbitals of like energies are listed together. Atoms beyond Ne have that basis uncontracted, and SBKJC core potentials, after Huo and Kim (Chem. Phys. Lett. 319, 576). Ionisation from those cores is left out.", "on_G₀W₀'s_levels": "The same sum, on ωB97X-D3(BJ)'s orbitals in that basis, with their binding energies from PySCF's G₀W₀ (density-fitted, by analytic continuation), and with no level moved. Each estimates a band of the photoelectron spectrum, without spin–orbit coupling, though beyond about 20 eV a real band often breaks up into satellites. Levels that DFT puts deeper than 40 eV only keep DFT's energies, and are marked so. A level's make-up is Löwdin's, in the free atoms' orbitals. Each spin has levels of its own, which only roughly stand for the ion's multiplets.", "dipole_and_polarisability": "ωB97M-V without its VV10 term, in PySCF, with all electrons in x2c-TZVPPall and diffuse functions. The polarisability is the electronic part alone, from the dipole in small static fields."}, "checks_against_measurements": ["On 1 measured peak cross section of a transition metal's compound, BEB on Hartree–Fock's levels is off by 0.30 Å² (2.0%), but that is too few to judge. BEB on G₀W₀'s levels is off by 9.7%.", "The rates, and the cross sections away from the peak, aren't checked.", "On 23 measured first photoelectron bands of transition metals' compounds (mostly closed shells), G₀W₀ is off by a mean of 0.25 eV (2.6%) and at most 0.7 eV, which passes the limit of 5% that was set beforehand. Their deeper levels aren't checked.", "On 16 measured polarisabilities (of hydrides, halides, three metallocenes and OsO4), ωB97M-V is off by a mean of 0.31 Å³ (3.6%), which passes the limit of 6% that was set beforehand, as do its trends. It had no case like this one, so this counts as unchecked."], "vertical_ionisation_energy_eV": {"ωB97M-V": 7.18, "PBE0-D3(BJ)": 7.3, "r²SCAN-D4": 7.38, "B2GP-PLYP-D3(BJ)": 7.24, "CCSD(T)": 7.34}, "Hartree–Fock_orbitals_[binding_eV,kinetic_eV,electrons]": [[7.4, 15.5, 1, "moved to the ionisation energy"], [12.2, 61.8, 2], [12.2, 80.1, 1], [12.6, 65.7, 1], [13.1, 56.1, 2], [14.7, 46.4, 1], [14.8, 36.7, 1], [15.4, 36.5, 2], [16.6, 124.1, 1], [16.6, 143.8, 1], [16.7, 97.0, 1], [17.2, 36.1, 1], [17.3, 170.8, 2], [17.9, 104.4, 1], [18.0, 54.5, 1], [18.1, 48.0, 1], [18.7, 77.0, 1], [18.9, 91.6, 1], [20.6, 59.4, 2], [27.5, 38.7, 2], [35.7, 76.9, 2], [39.0, 67.1, 2], [60.5, 92.1, 3], [75.2, 94.7, 3], [99.4, 50.3, 1], [111.8, 51.2, 1], [307.7, 436.0, 4], [558.9, 794.4, 4]], "BEB_cross_section_Å²": {"8 eV": 0.182, "10 eV": 0.619, "12 eV": 0.976, "15 eV": 1.74, "20 eV": 3.49, "30 eV": 6.42, "50 eV": 9.08, "70 eV": 9.89, "100 eV": 9.97, "200 eV": 8.49, "500 eV": 5.34, "1000 eV": 3.35}, "its_peak": {"eV": 87, "Å²": 10.0}, "BEB_rate_coefficient_for_Maxwellian_electrons_m³_per_s": {"kT = 2 eV": {"value": 6.4e-16, "with_the_methods'_highest_and_lowest_ionisation_energies": [5.6e-16, 6.4e-16]}, "kT = 3 eV": {"value": 3.2e-15, "with_the_methods'_highest_and_lowest_ionisation_energies": [2.9e-15, 3.2e-15]}, "kT = 5 eV": {"value": 1.5e-14, "with_the_methods'_highest_and_lowest_ionisation_energies": [1.4e-14, 1.5e-14]}, "kT = 10 eV": {"value": 6.9e-14, "with_the_methods'_highest_and_lowest_ionisation_energies": [6.7e-14, 6.9e-14]}}, "on_G₀W₀'s_levels": {"G₀W₀_levels_[binding_eV,kinetic_eV,electrons,make-up]": [[7.4, 20.0, 1, "75% Mn 4s"], [10.4, 99.2, 1, "76% O 2p, 21% Mn 3d"], [11.1, 68.3, 3, "95% O 2p"], [11.8, 56.8, 1, "64% O 2p, 21% C 2p"], [11.9, 78.6, 1, "49% O 2p, 20% Mn 3d"], [13.0, 146.3, 1, "74% Mn 3d"], [13.2, 163.3, 1, "88% Mn 3d"], [13.4, 136.5, 1, "62% Mn 3d, 32% O 2p"], [13.7, 158.6, 2, "88% Mn 3d"], [13.9, 37.7, 1, "43% C 2p, 29% O 2p"], [14.3, 61.8, 1, "36% C 2p, 23% H 1s"], [14.6, 38.9, 2, "48% C 2p, 30% H 1s"], [16.1, 38.4, 2, "50% C 2p, 34% O 2p"], [16.2, 52.2, 2, "51% O 2p, 27% C 2p"], [16.5, 59.3, 2, "50% O 2p, 23% C 2p"], [18.4, 57.2, 2, "34% O 2p"], [24.2, 39.5, 2, "48% C 2s, 24% H 1s"], [30.1, 78.3, 2, "68% O 2s, 28% C 2p"], [33.2, 67.4, 2, "54% O 2s, 26% C 2s"], [55.7, 92.1, 3, "100% Mn 3p", "DFT's"], [62.5, 94.2, 3, "100% Mn 3p", "DFT's"], [88.7, 50.2, 1, "100% Mn 3s", "DFT's"], [94.9, 51.0, 1, "100% Mn 3s", "DFT's"], [281.5, 435.5, 4, "99% C 1s", "DFT's"], [522.7, 793.8, 4, "100% O 1s", "DFT's"]], "BEB_cross_section_Å²": {"8 eV": 0.11, "10 eV": 0.474, "12 eV": 0.917, "15 eV": 1.96, "20 eV": 4.22, "30 eV": 7.58, "50 eV": 10.6, "70 eV": 11.5, "100 eV": 11.5, "200 eV": 9.79, "500 eV": 6.14, "1000 eV": 3.83}, "its_peak": {"eV": 86, "Å²": 11.6}, "BEB_rate_coefficient_for_Maxwellian_electrons_m³_per_s": {"kT = 2 eV": 5.7e-16, "kT = 3 eV": 3.2e-15, "kT = 5 eV": 1.7e-14, "kT = 10 eV": 8e-14}, "agreement": "Its first level, at 7.39 eV, is 3% above ωB97M-V's vertical ionisation energy. Its peak is 16% above that on Hartree–Fock's levels, and its rate at kT = 3 eV is 1% above theirs."}, "in_ωB97M-V": {"dipole_moment_D": 0.8, "mean_polarisability_Å³": 11.4}, "atoms_in_ωB97X-D3(BJ)_Å": "Mn 0.000 0.000 0.000; O 1.354 1.636 -0.184; C 0.564 2.176 -1.019; C 0.917 3.487 -1.659; O -0.519 1.586 -1.324; H 1.592 4.053 -1.019; H 0.014 4.054 -1.880; H 1.428 3.276 -2.603", "run_times": ["ωB97X-D3(BJ) relaxations of a neutral species, with its vibrations, and its single points in four functionals and with spin–orbit coupling, and its ions at that structure, its Hartree–Fock orbitals and its dipole in small fields, in PySCF (8 atoms): 1,136 s on 4 vCPUs (AMD EPYC).", "ωB97X-D3(BJ) single points of a neutral and its cation, with the neutral's Hartree–Fock orbitals and G0W0 levels, in PySCF (8 atoms): 115 s on 4 vCPUs (AMD EPYC)."]}